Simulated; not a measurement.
{"series": "(Cp)* → CHCHCHCHCH* (Cp is cyclopentadienyl, C5H5) on Rh(111)", "what_changes": "the layer that covers the face", "about": "These values are gathered from the members' own records, and the series may have further members that aren't given here. A pair of members is compared in the methods that have both. The methods disagree on it if two put it in opposite orders, each by more than any stated margin, and it's otherwise too close to tell if one is within that margin. Signs are counted likewise. A percentage is null where the mean size is within the margin. Agreement between methods doesn't show that they're right.", "quantities": [{"quantity": "the top above the reactants, in eV", "methods_and_checks": ["Plane-wave PAW DFT. rev-vdW-DF2 made the structures and vibrations, from starts that learned potentials proposed, and r²SCAN+rVV10, optB88-vdW and RPBE are single points on those structures. optB88-vdW is close kin to rev-vdW-DF2, so their agreement shows little. RPBE has no dispersion, so it binds large fragments too weakly, to the slab and to each other. A star marks what is adsorbed. Energies are electronic, with no zero-point energy unless they say so. PET-MAD ran with D3 dispersion. A covered cell keeps its whole layer, and no barrier to getting through that is counted. Against 15 barriers of small molecules on Ru, Rh, Ir and NiAl, derived from measurements (three are those of functionals that match molecular beams, one of them RPBE), the mean absolute error was 0.41 eV (46% of the mean size) in rev-vdW-DF2, 0.50 (55%) in r²SCAN+rVV10, 0.35 (39%) in optB88-vdW and 0.16 (18%) in RPBE. On average rev-vdW-DF2 put the 7 from the gas 0.56 eV (77%) too low, the 5 splittings on the surface 0.29 eV (31%) too low and the 3 recombinations 0.28 eV (22%) too high. In rev-vdW-DF2, 29 differences between them of over 0.2 eV (0.87 on average) were 58% off, and 86% had the right sign. So rev-vdW-DF2 missed our pass mark (0.2 eV and 25%, with differences under 50% off and 85% right in sign). RPBE met it. Trends between faces are barely tested. No measured case had a halogen, a precursor or a large ligand, or was on Mo or a silicide. That check is of clean faces. Among spectators only two values were checked, water's binding among O on Ru and CO's barrier to burning among O on Rh (with 0.44 of a layer, against the measured 0.5), and the mean absolute error was 0.18 eV (20% of the mean size) in rev-vdW-DF2, 0.33 (37%) in r²SCAN+rVV10, 0.18 (21%) in optB88-vdW and 0.27 (30%) in RPBE. These are too few for a pass."], "members": [{"member": "none", "rev-vdW-DF2": 1.14, "r²SCAN+rVV10": 1.17, "optB88-vdW": 1.2, "RPBE": 1.23}, {"member": "I*, 3 in the cell, or 3.0 a nm²", "rev-vdW-DF2": 1.24, "r²SCAN+rVV10": 1.28, "optB88-vdW": 1.32, "RPBE": 1.38}, {"member": "CO*, 4 in the cell, or 4.0 a nm²", "rev-vdW-DF2": 1.14, "r²SCAN+rVV10": 1.18, "optB88-vdW": 1.21, "RPBE": 1.23}, {"member": "O*, 10 in the cell, or 9.9 a nm²", "note": "Its own record lists doubts. ", "rev-vdW-DF2": 1.69, "r²SCAN+rVV10": 1.88, "optB88-vdW": 1.74, "RPBE": 1.67}], "agreement": {"margin": 0.05, "all methods but RPBE": {"on_each_member's_sign": {"agree": 4, "disagree": 0}, "on_each_pair's_order": {"agree": 5, "disagree": 0, "too_close_to_tell": 1}}, "all methods": {"on_each_member's_sign": {"agree": 4, "disagree": 0}, "on_each_pair's_order": {"agree": 5, "disagree": 0, "too_close_to_tell": 1}}, "r²SCAN+rVV10 against rev-vdW-DF2": {"on_each_member's_sign": {"agree": 4, "disagree": 0}, "on_each_pair's_order": {"agree": 5, "disagree": 0, "too_close_to_tell": 1}, "mean_difference": 0.075, "mean_absolute_difference_as_percent_of_the_mean_size": 5.8, "mean_absolute_difference_in_changes_between_members_as_percent_of_their_mean_size": 27.4}, "optB88-vdW against rev-vdW-DF2": {"on_each_member's_sign": {"agree": 4, "disagree": 0}, "on_each_pair's_order": {"agree": 5, "disagree": 0, "too_close_to_tell": 1}, "mean_difference": 0.065, "mean_absolute_difference_as_percent_of_the_mean_size": 5.0, "mean_absolute_difference_in_changes_between_members_as_percent_of_their_mean_size": 5.7}, "RPBE against rev-vdW-DF2": {"on_each_member's_sign": {"agree": 4, "disagree": 0}, "on_each_pair's_order": {"agree": 5, "disagree": 0, "too_close_to_tell": 1}, "mean_difference": 0.075, "mean_absolute_difference_as_percent_of_the_mean_size": 6.5, "mean_absolute_difference_in_changes_between_members_as_percent_of_their_mean_size": 27.4}}}]}